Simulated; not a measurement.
{"material": "amorphous P₀.₆Al₀.₄O₂.₁ on GaN", "family": "amorphous insulators on GaN and silicon carbide", "design": {"channel": "GaN", "host": "P", "guest": "Al", "share": 0.4, "nitrogen": 0}, "what": "one periodic stack of amorphous P₀.₆Al₀.₄O₂.₁ and GaN(0001), with two interfaces", "formula": "Al16Ga120H18N120O93P24", "method": "Quenched from the melt with the learned potential PET-MAD, and partly relaxed in r²SCAN with the channel's inner planes held. The barriers use this stack's line-up, HSE06 edges for the channel, and dielectric-dependent PBE0 edges for the vibrating glass. The channel is two mirrored halves, whose backs are capped with hydrogen and face each other across a gap.", "check_against_measurements": {"summary": "Barriers for holes were compared with 18 photoemission values from three groups, mostly of simple oxides on GaN. A change of insulator within one group's values was 0.63 eV off, against 1.03 eV for predicting no change, but among the metal oxides alone it was hardly better than predicting no change. Barriers for electrons failed the same check (1.6 eV off, no better than no change), and oxynitrides, the interface's own dipole and the other properties are unchecked.", "properties": {"barrier for holes": {"bar": "missed, with an error in a change of 0.63 eV, where 0.5 was allowed and predicting no change gives 1.03", "least_change_taken_as_resolved": "0.65 eV"}}, "failed": {"barrier for electrons": "an error in a change of 1.63 eV, against a bar of 0.50 and 1.60 for predicting no change"}}, "known_limit": "Against 12 measured cases on GaN and SiC, ten of this method's conduction edges were within about 0.8 eV, as often high as low. MgO's was about 3 eV too low, and that of an oxide of Al and Ti 1.5 eV too high. So a change in the barrier for electrons between insulators was no better than predicting none.", "caveats": ["By our own rule, a cell is partly crystallised if its cations' strongest Bragg peak is over half a perfect crystal's. Glassy ones have 0.15 to 0.4 of it, and some lie between.", "The hybrid's gaps of these glasses can miss those of real films by about 2 eV either way. Silica's is 9.9 eV against a measured 8.9 (Afanas'ev and Stesmans, 2000), and MgO's barriers on GaN are 2.3 eV for holes and 0.1 for electrons, against a measured 1.2 and 2.8 (Supardan and colleagues, 2019)."], "quench_ps": 13.8, "partly_crystallised": false, "strongest_bragg_peak_of_the_cations": 0.249, "barriers_ev": {"electrons": 4.084, "holes": 2.014}, "r2scan_gap_at_one_k_point_ev": 0.263, "largest_force_left_ev_angstrom": 0.08, "structure_from_learned_potential": {"lattice_angstrom": [[9.567, 5.524, 0.0], [-9.567, 5.524, 0.0], [0.0, 0.0, 48.341]], "sites_fractional": [["Ga", 0.0063, 0.5084, 0.5831], ["Ga", 0.1686, 0.8373, 0.5823], ["Ga", 0.0067, 0.0075, 0.5815], ["Ga", 0.1691, 0.3381, 0.5794], ["Ga", 0.3372, 0.6708, 0.5817], ["Ga", 0.3342, 0.171, 0.579], ["Ga", 0.5042, 0.5044, 0.58], ["Ga", 0.6698, 0.8324, 0.578], ["Ga", 0.5045, 0.0008, 0.5807], ["Ga", 0.6717, 0.3382, 0.5808], ["Ga", 0.8364, 0.6691, 0.579], ["Ga", 0.8327, 0.1652, 0.5819], ["N", 0.1712, 0.6745, 0.5672], ["N", 0.3379, 0.0034, 0.5684], ["N", 0.1683, 0.1705, 0.5655], ["N", 0.337, 0.5031, 0.5671], ["N", 0.5042, 0.8364, 0.5668], ["N", 0.5048, 0.3365, 0.5676], ["N", 0.6695, 0.6667, 0.5648], ["N", 0.8381, 0.003, 0.5676], ["N", 0.6694, 0.17, 0.5678], ["N", 0.8376, 0.5022, 0.5676], ["N", 0.0037, 0.839, 0.5679], ["N", 0.9982, 0.3349, 0.5688], ["Ga", 0.1671, 0.6679, 0.5274], ["Ga", 0.3336, 0.9997, 0.5273], ["Ga", 0.1663, 0.1669, 0.5262], ["Ga", 0.334, 0.5008, 0.5269], ["Ga", 0.4997, 0.8331, 0.5268], ["Ga", 0.5011, 0.3342, 0.5269], ["Ga", 0.6669, 0.6663, 0.5258], ["Ga", 0.8348, 0.0009, 0.527], ["Ga", 0.6672, 0.1671, 0.5272], ["Ga", 0.8345, 0.5002, 0.5272], ["Ga", 0.001, 0.8346, 0.5273], ["Ga", 0.9993, 0.3338, 0.5277], ["N", 0.0, 0.5, 0.5134], ["N", 0.1667, 0.8333, 0.5134], ["N", 0.0, 0.0, 0.5134], ["N", 0.1667, 0.3333, 0.5134], ["N", 0.3333, 0.6667, 0.5134], ["N", 0.3333, 0.1667, 0.5134], ["N", 0.5, 0.5, 0.5134], ["N", 0.6667, 0.8333, 0.5134], ["N", 0.5, 0.0, 0.5134], ["N", 0.6667, 0.3333, 0.5134], ["N", 0.8333, 0.6667, 0.5134], ["N", 0.8333, 0.1667, 0.5134], ["Ga", 0.0, 0.5, 0.473], ["Ga", 0.1667, 0.8333, 0.473], ["Ga", 0.0, 0.0, 0.473], ["Ga", 0.1667, 0.3333, 0.473], ["Ga", 0.3333, 0.6667, 0.473], ["Ga", 0.3333, 0.1667, 0.473], ["Ga", 0.5, 0.5, 0.473], ["Ga", 0.6667, 0.8333, 0.473], ["Ga", 0.5, 0.0, 0.473], ["Ga", 0.6667, 0.3333, 0.473], ["Ga", 0.8333, 0.6667, 0.473], ["Ga", 0.8333, 0.1667, 0.473], ["N", 0.1667, 0.6667, 0.4597], ["N", 0.3333, 1.0, 0.4597], ["N", 0.1667, 0.1667, 0.4597], ["N", 0.3333, 0.5, 0.4597], ["N", 0.5, 0.8333, 0.4597], ["N", 0.5, 0.3333, 0.4597], ["N", 0.6667, 0.6667, 0.4597], ["N", 0.8333, 1.0, 0.4597], ["N", 0.6667, 0.1667, 0.4597], ["N", 0.8333, 0.5, 0.4597], ["N", 0.0, 0.8333, 0.4597], ["N", 1.0, 0.3333, 0.4597], ["Ga", 0.1667, 0.6667, 0.4192], ["Ga", 0.3333, 1.0, 0.4192], ["Ga", 0.1667, 0.1667, 0.4192], ["Ga", 0.3333, 0.5, 0.4192], ["Ga", 0.5, 0.8333, 0.4192], ["Ga", 0.5, 0.3333, 0.4192], ["Ga", 0.6667, 0.6667, 0.4192], ["Ga", 0.8333, 1.0, 0.4192], ["Ga", 0.6667, 0.1667, 0.4192], ["Ga", 0.8333, 0.5, 0.4192], ["Ga", 0.0, 0.8333, 0.4192], ["Ga", 1.0, 0.3333, 0.4192], ["N", 0.0, 0.5, 0.406], ["N", 0.1667, 0.8333, 0.406], ["N", 0.0, 0.0, 0.406], ["N", 0.1667, 0.3333, 0.406], ["N", 0.3333, 0.6667, 0.406], ["N", 0.3333, 0.1667, 0.406], ["N", 0.5, 0.5, 0.406], ["N", 0.6667, 0.8333, 0.406], ["N", 0.5, 0.0, 0.406], ["N", 0.6667, 0.3333, 0.406], ["N", 0.8333, 0.6667, 0.406], ["N", 0.8333, 0.1667, 0.406], ["Ga", 0.0, 0.5, 0.3655], ["Ga", 0.1667, 0.8333, 0.3655], ["Ga", 0.0, 0.0, 0.3655], ["Ga", 0.1667, 0.3333, 0.3655], ["Ga", 0.3333, 0.6667, 0.3655], ["Ga", 0.3333, 0.1667, 0.3655], ["Ga", 0.5, 0.5, 0.3655], ["Ga", 0.6667, 0.8333, 0.3655], ["Ga", 0.5, 0.0, 0.3655], ["Ga", 0.6667, 0.3333, 0.3655], ["Ga", 0.8333, 0.6667, 0.3655], ["Ga", 0.8333, 0.1667, 0.3655], ["N", 0.1667, 0.6667, 0.3523], ["N", 0.3333, 1.0, 0.3523], ["N", 0.1667, 0.1667, 0.3523], ["N", 0.3333, 0.5, 0.3523], ["N", 0.5, 0.8333, 0.3523], ["N", 0.5, 0.3333, 0.3523], ["N", 0.6667, 0.6667, 0.3523], ["N", 0.8333, 1.0, 0.3523], ["N", 0.6667, 0.1667, 0.3523], ["N", 0.8333, 0.5, 0.3523], ["N", 0.0, 0.8333, 0.3523], ["N", 1.0, 0.3333, 0.3523], ["H", 0.3333, 1.0, 0.3312], ["H", 0.1667, 0.1667, 0.3312], ["H", 0.3333, 0.5, 0.3312], ["H", 0.5, 0.8333, 0.3312], ["H", 0.6667, 0.6667, 0.3312], ["H", 0.6667, 0.1667, 0.3312], ["H", 0.8333, 0.5, 0.3312], ["H", 0.0, 0.8333, 0.3312], ["H", 1.0, 0.3333, 0.3312], ["Ga", 0.9946, 0.4967, 0.0011], ["Ga", 0.1699, 0.8286, 0.0049], ["Ga", 0.0043, 0.0036, 0.9999], ["Ga", 0.17, 0.3283, 0.9983], ["Ga", 0.3287, 0.6707, 0.0015], ["Ga", 0.334, 0.1655, 0.0019], ["Ga", 0.5066, 0.5101, 0.9981], ["Ga", 0.6708, 0.8356, 0.0051], ["Ga", 0.5033, 0.9968, 0.9997], ["Ga", 0.6683, 0.3357, 0.0013], ["Ga", 0.8353, 0.6637, 0.0012], ["Ga", 0.8317, 0.1671, 0.9979], ["N", 0.1589, 0.6594, 0.0157], ["N", 0.3364, 0.9977, 0.0134], ["N", 0.1684, 0.1666, 0.0147], ["N", 0.3339, 0.5022, 0.0106], ["N", 0.4999, 0.8312, 0.0147], ["N", 0.4993, 0.3382, 0.012], ["N", 0.6709, 0.6661, 0.0145], ["N", 0.8397, 0.0062, 0.0134], ["N", 0.665, 0.166, 0.0129], ["N", 0.8328, 0.4988, 0.0158], ["N", 0.0031, 0.835, 0.0123], ["N", 0.0034, 0.3314, 0.0112], ["Ga", 0.1652, 0.6647, 0.0553], ["Ga", 0.3349, 0.0005, 0.0543], ["Ga", 0.1666, 0.167, 0.0542], ["Ga", 0.3334, 0.4997, 0.0528], ["Ga", 0.4994, 0.8333, 0.0546], ["Ga", 0.5005, 0.335, 0.0533], ["Ga", 0.6669, 0.6652, 0.0544], ["Ga", 0.8355, 0.0026, 0.0539], ["Ga", 0.6669, 0.1666, 0.0534], ["Ga", 0.8335, 0.4999, 0.0548], ["Ga", 0.9994, 0.8337, 0.0539], ["Ga", 0.0006, 0.3325, 0.0528], ["N", 0.0, 0.5, 0.067], ["N", 0.1667, 0.8333, 0.067], ["N", 0.0, 0.0, 0.067], ["N", 0.1667, 0.3333, 0.067], ["N", 0.3333, 0.6667, 0.067], ["N", 0.3333, 0.1667, 0.067], ["N", 0.5, 0.5, 0.067], ["N", 0.6667, 0.8333, 0.067], ["N", 0.5, 0.0, 0.067], ["N", 0.6667, 0.3333, 0.067], ["N", 0.8333, 0.6667, 0.067], ["N", 0.8333, 0.1667, 0.067], ["Ga", 0.0, 0.5, 0.1075], ["Ga", 0.1667, 0.8333, 0.1075], ["Ga", 0.0, 0.0, 0.1075], ["Ga", 0.1667, 0.3333, 0.1075], ["Ga", 0.3333, 0.6667, 0.1075], ["Ga", 0.3333, 0.1667, 0.1075], ["Ga", 0.5, 0.5, 0.1075], ["Ga", 0.6667, 0.8333, 0.1075], ["Ga", 0.5, 0.0, 0.1075], ["Ga", 0.6667, 0.3333, 0.1075], ["Ga", 0.8333, 0.6667, 0.1075], ["Ga", 0.8333, 0.1667, 0.1075], ["N", 0.1667, 0.6667, 0.1207], ["N", 0.3333, 1.0, 0.1207], ["N", 0.1667, 0.1667, 0.1207], ["N", 0.3333, 0.5, 0.1207], ["N", 0.5, 0.8333, 0.1207], ["N", 0.5, 0.3333, 0.1207], ["N", 0.6667, 0.6667, 0.1207], ["N", 0.8333, 1.0, 0.1207], ["N", 0.6667, 0.1667, 0.1207], ["N", 0.8333, 0.5, 0.1207], ["N", 0.0, 0.8333, 0.1207], ["N", 1.0, 0.3333, 0.1207], ["Ga", 0.1667, 0.6667, 0.1612], ["Ga", 0.3333, 1.0, 0.1612], ["Ga", 0.1667, 0.1667, 0.1612], ["Ga", 0.3333, 0.5, 0.1612], ["Ga", 0.5, 0.8333, 0.1612], ["Ga", 0.5, 0.3333, 0.1612], ["Ga", 0.6667, 0.6667, 0.1612], ["Ga", 0.8333, 1.0, 0.1612], ["Ga", 0.6667, 0.1667, 0.1612], ["Ga", 0.8333, 0.5, 0.1612], ["Ga", 0.0, 0.8333, 0.1612], ["Ga", 1.0, 0.3333, 0.1612], ["N", 0.0, 0.5, 0.1744], ["N", 0.1667, 0.8333, 0.1744], ["N", 0.0, 0.0, 0.1744], ["N", 0.1667, 0.3333, 0.1744], ["N", 0.3333, 0.6667, 0.1744], ["N", 0.3333, 0.1667, 0.1744], ["N", 0.5, 0.5, 0.1744], ["N", 0.6667, 0.8333, 0.1744], ["N", 0.5, 0.0, 0.1744], ["N", 0.6667, 0.3333, 0.1744], ["N", 0.8333, 0.6667, 0.1744], ["N", 0.8333, 0.1667, 0.1744], ["Ga", 0.0, 0.5, 0.2149], ["Ga", 0.1667, 0.8333, 0.2149], ["Ga", 0.0, 0.0, 0.2149], ["Ga", 0.1667, 0.3333, 0.2149], ["Ga", 0.3333, 0.6667, 0.2149], ["Ga", 0.3333, 0.1667, 0.2149], ["Ga", 0.5, 0.5, 0.2149], ["Ga", 0.6667, 0.8333, 0.2149], ["Ga", 0.5, 0.0, 0.2149], ["Ga", 0.6667, 0.3333, 0.2149], ["Ga", 0.8333, 0.6667, 0.2149], ["Ga", 0.8333, 0.1667, 0.2149], ["N", 0.1667, 0.6667, 0.2281], ["N", 0.3333, 1.0, 0.2281], ["N", 0.1667, 0.1667, 0.2281], ["N", 0.3333, 0.5, 0.2281], ["N", 0.5, 0.8333, 0.2281], ["N", 0.5, 0.3333, 0.2281], ["N", 0.6667, 0.6667, 0.2281], ["N", 0.8333, 1.0, 0.2281], ["N", 0.6667, 0.1667, 0.2281], ["N", 0.8333, 0.5, 0.2281], ["N", 0.0, 0.8333, 0.2281], ["N", 1.0, 0.3333, 0.2281], ["H", 0.3333, 1.0, 0.2492], ["H", 0.1667, 0.1667, 0.2492], ["H", 0.3333, 0.5, 0.2492], ["H", 0.5, 0.8333, 0.2492], ["H", 0.6667, 0.6667, 0.2492], ["H", 0.6667, 0.1667, 0.2492], ["H", 0.8333, 0.5, 0.2492], ["H", 0.0, 0.8333, 0.2492], ["H", 1.0, 0.3333, 0.2492], ["O", 0.2009, 0.2924, 0.9611], ["O", 0.7618, 0.9129, 0.8354], ["O", 0.2656, 0.5054, 0.7734], ["O", 0.1704, 0.636, 0.7085], ["O", 0.7376, 0.6648, 0.8627], ["O", 0.814, 0.6715, 0.6169], ["P", 0.181, 0.1962, 0.6277], ["O", 0.3265, 0.8486, 0.9214], ["O", 0.2324, 0.0041, 0.8807], ["O", 0.5491, 0.5358, 0.6176], ["Al", 0.8492, 0.7126, 0.8337], ["O", 0.7956, 0.716, 0.7991], ["O", 0.0521, 0.1568, 0.8527], ["O", 0.6911, 0.3415, 0.6195], ["P", 0.4759, 0.9847, 0.8237], ["P", 0.5965, 0.7246, 0.9478], ["P", 0.6272, 0.2344, 0.7481], ["O", 0.5364, 0.9398, 0.7968], ["P", 0.7195, 0.8943, 0.9018], ["O", 0.6462, 0.9429, 0.6584], ["O", 0.8497, 0.6462, 0.9634], ["O", 0.9592, 0.4954, 0.9639], ["Al", 0.6072, 0.8431, 0.8174], ["O", 0.162, 0.886, 0.6191], ["O", 0.6897, 0.7594, 0.9214], ["Al", 0.6816, 0.0073, 0.7686], ["O", 0.7165, 0.3107, 0.7236], ["Al", 0.44, 0.4881, 0.8219], ["O", 0.9499, 0.2411, 0.9188], ["O", 0.0435, 0.0317, 0.9618], ["O", 0.4638, 0.6641, 0.6867], ["O", 0.8579, 0.9446, 0.8882], ["Al", 0.6837, 0.3476, 0.9012], ["O", 0.2218, 0.4405, 0.7102], ["O", 0.2149, 0.7693, 0.6573], ["O", 0.7267, 0.0014, 0.9235], ["O", 0.5441, 0.4477, 0.843], ["O", 0.2059, 0.2059, 0.659], ["O", 0.4963, 0.2442, 0.7491], ["O", 0.2836, 0.733, 0.969], ["O", 0.7944, 0.1681, 0.9615], ["P", 0.1974, 0.8939, 0.6501], ["P", 0.8281, 0.8442, 0.7813], ["O", 0.5278, 0.0007, 0.6192], ["O", 0.0256, 0.4908, 0.8538], ["P", 0.5943, 0.5356, 0.8698], ["O", 0.668, 0.171, 0.6569], ["O", 0.7916, 0.0113, 0.7404], ["Al", 0.1876, 0.6222, 0.637], ["Al", 0.1456, 0.5564, 0.7811], ["O", 0.2865, 0.3048, 0.7535], ["O", 0.2887, 0.2532, 0.8758], ["O", 0.5263, 0.29, 0.6599], ["O", 0.6908, 0.8395, 0.9678], ["P", 0.871, 0.4428, 0.845], ["P", 0.8356, 0.2994, 0.791], ["O", 0.8216, 0.4915, 0.9217], ["O", 0.9797, 0.3882, 0.7013], ["O", 0.4174, 0.3592, 0.6994], ["O", 0.8299, 0.3254, 0.8227], ["O", 0.0778, 0.8858, 0.6689], ["P", 0.8325, 0.5051, 0.9524], ["P", 0.6817, 0.6723, 0.6265], ["Al", 0.6215, 0.7862, 0.6744], ["Al", 0.9166, 0.9801, 0.8522], ["Al", 0.3637, 0.249, 0.7285], ["O", 0.7922, 0.1155, 0.62], ["O", 0.6786, 0.8021, 0.6152], ["Al", 0.3526, 0.1981, 0.673], ["O", 0.1977, 0.1366, 0.9198], ["O", 0.4606, 0.4688, 0.7873], ["O", 0.267, 0.3609, 0.8326], ["O", 0.5412, 0.5792, 0.9602], ["O", 0.0313, 0.5424, 0.6192], ["Al", 0.1867, 0.9354, 0.8447], ["O", 0.693, 0.3852, 0.9648], ["O", 0.1268, 0.8302, 0.7242], ["O", 0.9564, 0.9742, 0.788], ["O", 0.7794, 0.4201, 0.6685], ["O", 0.7025, 0.2128, 0.9177], ["Al", 0.1115, 0.9517, 0.7025], ["P", 0.2073, 0.2185, 0.8462], ["P", 0.1861, 0.1516, 0.9514], ["O", 0.8173, 0.8006, 0.7493], ["O", 0.3368, 0.6726, 0.6183], ["O", 0.274, 0.1042, 0.707], ["P", 0.8343, 0.9154, 0.7262], ["O", 0.2755, 0.632, 0.8635], ["P", 0.8068, 0.1722, 0.9292], ["O", 0.1189, 0.6599, 0.7575], ["O", 0.4601, 0.5518, 0.7398], ["O", 0.3201, 0.9357, 0.8217], ["O", 0.598, 0.0863, 0.7504], ["P", 0.6634, 0.3104, 0.6499], ["O", 0.1652, 0.507, 0.6647], ["O", 0.6085, 0.4532, 0.8933], ["O", 0.4953, 0.6659, 0.828], ["O", 0.6872, 0.8541, 0.7833], ["O", 0.977, 0.4085, 0.7811], ["O", 0.2359, 0.1138, 0.8321], ["O", 0.4686, 0.7406, 0.9399], ["O", 0.0458, 0.0618, 0.619], ["P", 0.3673, 0.4583, 0.7629], ["O", 0.1834, 0.625, 0.8147], ["P", 0.6577, 0.0492, 0.6371], ["O", 0.7378, 0.8378, 0.703], ["Al", 0.8451, 0.4274, 0.7012], ["O", 0.987, 0.9872, 0.7177], ["O", 0.6874, 0.6889, 0.6577], ["P", 0.0827, 0.6787, 0.7278], ["O", 0.3141, 0.2014, 0.6157], ["O", 0.5884, 0.8439, 0.8857], ["O", 0.8074, 0.1532, 0.7884], ["O", 0.1381, 0.7527, 0.8537], ["O", 0.7787, 0.3749, 0.8692], ["Al", 0.4606, 0.7145, 0.8623], ["P", 0.3053, 0.1446, 0.8948], ["O", 0.4484, 0.1984, 0.9057], ["P", 0.1655, 0.6372, 0.8458], ["O", 0.5667, 0.1316, 0.8314], ["Al", 0.4062, 0.5128, 0.7041], ["O", 0.4885, 0.5801, 0.8785], ["O", 0.9949, 0.8748, 0.8438], ["O", 0.4954, 0.9643, 0.9623], ["O", 0.3059, 0.1367, 0.9644], ["O", 0.871, 0.5642, 0.8311], ["O", 0.4915, 0.877, 0.843], ["O", 0.9282, 0.5848, 0.7206], ["P", 0.3899, 0.8315, 0.9462], ["O", 0.7179, 0.3164, 0.7758], ["P", 0.1338, 0.4865, 0.6948], ["O", 0.3259, 0.0326, 0.6582], ["O", 0.1719, 0.3239, 0.6178]]}, "structure_after_r2scan": {"lattice_angstrom": [[9.567, 5.524, 0.0], [-9.567, 5.524, 0.0], [0.0, 0.0, 48.341]], "sites_fractional": [["Ga", 0.0027, 0.5057, 0.5824], ["Ga", 0.1656, 0.8347, 0.5823], ["Ga", 0.0036, 0.005, 0.5808], ["Ga", 0.1665, 0.3359, 0.5792], ["Ga", 0.3326, 0.6674, 0.582], ["Ga", 0.3312, 0.1691, 0.5788], ["Ga", 0.5018, 0.5027, 0.5798], ["Ga", 0.6669, 0.8303, 0.5776], ["Ga", 0.5006, 0.9981, 0.5804], ["Ga", 0.6678, 0.3352, 0.5809], ["Ga", 0.8337, 0.6672, 0.5792], ["Ga", 0.8283, 0.1615, 0.5821], ["N", 0.1684, 0.6726, 0.567], ["N", 0.3346, 0.0013, 0.5684], ["N", 0.1657, 0.1687, 0.5652], ["N", 0.3346, 0.5012, 0.5672], ["N", 0.5004, 0.8333, 0.5669], ["N", 0.502, 0.3346, 0.5676], ["N", 0.6675, 0.6649, 0.5647], ["N", 0.8352, 0.0013, 0.5675], ["N", 0.6663, 0.1676, 0.5679], ["N", 0.8332, 0.4996, 0.5676], ["N", 0.0011, 0.8367, 0.5679], ["N", 0.9948, 0.3316, 0.5688], ["Ga", 0.167, 0.6678, 0.5274], ["Ga", 0.3331, 0.9993, 0.5274], ["Ga", 0.1662, 0.1669, 0.526], ["Ga", 0.3338, 0.5007, 0.527], ["Ga", 0.499, 0.8326, 0.5269], ["Ga", 0.5008, 0.334, 0.527], ["Ga", 0.6668, 0.6661, 0.5257], ["Ga", 0.8345, 0.0009, 0.527], ["Ga", 0.6669, 0.1669, 0.5273], ["Ga", 0.8337, 0.4999, 0.5273], ["Ga", 0.0006, 0.8341, 0.5273], ["Ga", 0.9987, 0.3332, 0.5278], ["N", 0.0, 0.5, 0.5134], ["N", 0.1667, 0.8333, 0.5134], ["N", 0.0, 0.0, 0.5134], ["N", 0.1667, 0.3333, 0.5134], ["N", 0.3333, 0.6667, 0.5134], ["N", 0.3333, 0.1667, 0.5134], ["N", 0.5, 0.5, 0.5134], ["N", 0.6667, 0.8333, 0.5134], ["N", 0.5, 0.0, 0.5134], ["N", 0.6667, 0.3333, 0.5134], ["N", 0.8333, 0.6667, 0.5134], ["N", 0.8333, 0.1667, 0.5134], ["Ga", 0.0, 0.5, 0.473], ["Ga", 0.1667, 0.8333, 0.473], ["Ga", 0.0, 0.0, 0.473], ["Ga", 0.1667, 0.3333, 0.473], ["Ga", 0.3333, 0.6667, 0.473], ["Ga", 0.3333, 0.1667, 0.473], ["Ga", 0.5, 0.5, 0.473], ["Ga", 0.6667, 0.8333, 0.473], ["Ga", 0.5, 0.0, 0.473], ["Ga", 0.6667, 0.3333, 0.473], ["Ga", 0.8333, 0.6667, 0.473], ["Ga", 0.8333, 0.1667, 0.473], ["N", 0.1667, 0.6667, 0.4597], ["N", 0.3333, 1.0, 0.4597], ["N", 0.1667, 0.1667, 0.4597], ["N", 0.3333, 0.5, 0.4597], ["N", 0.5, 0.8333, 0.4597], ["N", 0.5, 0.3333, 0.4597], ["N", 0.6667, 0.6667, 0.4597], ["N", 0.8333, 1.0, 0.4597], ["N", 0.6667, 0.1667, 0.4597], ["N", 0.8333, 0.5, 0.4597], ["N", 0.0, 0.8333, 0.4597], ["N", 1.0, 0.3333, 0.4597], ["Ga", 0.1667, 0.6667, 0.4192], ["Ga", 0.3333, 1.0, 0.4192], ["Ga", 0.1667, 0.1667, 0.4192], ["Ga", 0.3333, 0.5, 0.4192], ["Ga", 0.5, 0.8333, 0.4192], ["Ga", 0.5, 0.3333, 0.4192], ["Ga", 0.6667, 0.6667, 0.4192], ["Ga", 0.8333, 1.0, 0.4192], ["Ga", 0.6667, 0.1667, 0.4192], ["Ga", 0.8333, 0.5, 0.4192], ["Ga", 0.0, 0.8333, 0.4192], ["Ga", 1.0, 0.3333, 0.4192], ["N", 0.0, 0.5, 0.406], ["N", 0.1667, 0.8333, 0.406], ["N", 0.0, 0.0, 0.406], ["N", 0.1667, 0.3333, 0.406], ["N", 0.3333, 0.6667, 0.406], ["N", 0.3333, 0.1667, 0.406], ["N", 0.5, 0.5, 0.406], ["N", 0.6667, 0.8333, 0.406], ["N", 0.5, 0.0, 0.406], ["N", 0.6667, 0.3333, 0.406], ["N", 0.8333, 0.6667, 0.406], ["N", 0.8333, 0.1667, 0.406], ["Ga", 0.0, 0.5, 0.3655], ["Ga", 0.1667, 0.8333, 0.3655], ["Ga", 0.0, 0.0, 0.3655], ["Ga", 0.1667, 0.3333, 0.3655], ["Ga", 0.3333, 0.6667, 0.3655], ["Ga", 0.3333, 0.1667, 0.3655], ["Ga", 0.5, 0.5, 0.3655], ["Ga", 0.6667, 0.8333, 0.3655], ["Ga", 0.5, 0.0, 0.3655], ["Ga", 0.6667, 0.3333, 0.3655], ["Ga", 0.8333, 0.6667, 0.3655], ["Ga", 0.8333, 0.1667, 0.3655], ["N", 0.1667, 0.6667, 0.3523], ["N", 0.3333, 1.0, 0.3523], ["N", 0.1667, 0.1667, 0.3523], ["N", 0.3333, 0.5, 0.3523], ["N", 0.5, 0.8333, 0.3523], ["N", 0.5, 0.3333, 0.3523], ["N", 0.6667, 0.6667, 0.3523], ["N", 0.8333, 1.0, 0.3523], ["N", 0.6667, 0.1667, 0.3523], ["N", 0.8333, 0.5, 0.3523], ["N", 0.0, 0.8333, 0.3523], ["N", 1.0, 0.3333, 0.3523], ["H", 0.3333, 1.0, 0.3312], ["H", 0.1667, 0.1667, 0.3312], ["H", 0.3333, 0.5, 0.3312], ["H", 0.5, 0.8333, 0.3312], ["H", 0.6667, 0.6667, 0.3312], ["H", 0.6667, 0.1667, 0.3312], ["H", 0.8333, 0.5, 0.3312], ["H", 0.0, 0.8333, 0.3312], ["H", 1.0, 0.3333, 0.3312], ["Ga", 0.9905, 0.4942, 0.9998], ["Ga", 0.1746, 0.8261, 0.0012], ["Ga", 0.0048, 0.0011, 0.9994], ["Ga", 0.1685, 0.3275, 0.9977], ["Ga", 0.3252, 0.6722, 0.0013], ["Ga", 0.3337, 0.165, 0.0018], ["Ga", 0.5048, 0.5084, 0.9983], ["Ga", 0.6706, 0.8349, 0.0046], ["Ga", 0.5038, 0.0005, 0.0003], ["Ga", 0.6661, 0.3353, 0.0016], ["Ga", 0.8348, 0.6635, 0.0002], ["Ga", 0.8303, 0.1655, 0.9972], ["N", 0.1549, 0.6552, 0.0156], ["N", 0.3354, 0.9978, 0.0134], ["N", 0.1676, 0.1664, 0.0144], ["N", 0.3321, 0.5029, 0.0102], ["N", 0.4988, 0.8314, 0.0141], ["N", 0.4975, 0.3376, 0.0125], ["N", 0.6704, 0.6655, 0.0144], ["N", 0.8397, 0.005, 0.0129], ["N", 0.6667, 0.1673, 0.0132], ["N", 0.8317, 0.4988, 0.0155], ["N", 0.0057, 0.8329, 0.0113], ["N", 0.0014, 0.3302, 0.0106], ["Ga", 0.1643, 0.6646, 0.055], ["Ga", 0.3338, 0.9998, 0.054], ["Ga", 0.1664, 0.1669, 0.054], ["Ga", 0.3328, 0.4998, 0.0527], ["Ga", 0.4993, 0.8333, 0.0544], ["Ga", 0.5, 0.3347, 0.0535], ["Ga", 0.6672, 0.6652, 0.0543], ["Ga", 0.8358, 0.0027, 0.0536], ["Ga", 0.6672, 0.1669, 0.0536], ["Ga", 0.8338, 0.5003, 0.0546], ["Ga", 0.0006, 0.8332, 0.0531], ["Ga", 0.0003, 0.3329, 0.0524], ["N", 0.0, 0.5, 0.067], ["N", 0.1667, 0.8333, 0.067], ["N", 0.0, 0.0, 0.067], ["N", 0.1667, 0.3333, 0.067], ["N", 0.3333, 0.6667, 0.067], ["N", 0.3333, 0.1667, 0.067], ["N", 0.5, 0.5, 0.067], ["N", 0.6667, 0.8333, 0.067], ["N", 0.5, 0.0, 0.067], ["N", 0.6667, 0.3333, 0.067], ["N", 0.8333, 0.6667, 0.067], ["N", 0.8333, 0.1667, 0.067], ["Ga", 0.0, 0.5, 0.1075], ["Ga", 0.1667, 0.8333, 0.1075], ["Ga", 0.0, 0.0, 0.1075], ["Ga", 0.1667, 0.3333, 0.1075], ["Ga", 0.3333, 0.6667, 0.1075], ["Ga", 0.3333, 0.1667, 0.1075], ["Ga", 0.5, 0.5, 0.1075], ["Ga", 0.6667, 0.8333, 0.1075], ["Ga", 0.5, 0.0, 0.1075], ["Ga", 0.6667, 0.3333, 0.1075], ["Ga", 0.8333, 0.6667, 0.1075], ["Ga", 0.8333, 0.1667, 0.1075], ["N", 0.1667, 0.6667, 0.1207], ["N", 0.3333, 1.0, 0.1207], ["N", 0.1667, 0.1667, 0.1207], ["N", 0.3333, 0.5, 0.1207], ["N", 0.5, 0.8333, 0.1207], ["N", 0.5, 0.3333, 0.1207], ["N", 0.6667, 0.6667, 0.1207], ["N", 0.8333, 1.0, 0.1207], ["N", 0.6667, 0.1667, 0.1207], ["N", 0.8333, 0.5, 0.1207], ["N", 0.0, 0.8333, 0.1207], ["N", 1.0, 0.3333, 0.1207], ["Ga", 0.1667, 0.6667, 0.1612], ["Ga", 0.3333, 1.0, 0.1612], ["Ga", 0.1667, 0.1667, 0.1612], ["Ga", 0.3333, 0.5, 0.1612], ["Ga", 0.5, 0.8333, 0.1612], ["Ga", 0.5, 0.3333, 0.1612], ["Ga", 0.6667, 0.6667, 0.1612], ["Ga", 0.8333, 1.0, 0.1612], ["Ga", 0.6667, 0.1667, 0.1612], ["Ga", 0.8333, 0.5, 0.1612], ["Ga", 0.0, 0.8333, 0.1612], ["Ga", 1.0, 0.3333, 0.1612], ["N", 0.0, 0.5, 0.1744], ["N", 0.1667, 0.8333, 0.1744], ["N", 0.0, 0.0, 0.1744], ["N", 0.1667, 0.3333, 0.1744], ["N", 0.3333, 0.6667, 0.1744], ["N", 0.3333, 0.1667, 0.1744], ["N", 0.5, 0.5, 0.1744], ["N", 0.6667, 0.8333, 0.1744], ["N", 0.5, 0.0, 0.1744], ["N", 0.6667, 0.3333, 0.1744], ["N", 0.8333, 0.6667, 0.1744], ["N", 0.8333, 0.1667, 0.1744], ["Ga", 0.0, 0.5, 0.2149], ["Ga", 0.1667, 0.8333, 0.2149], ["Ga", 0.0, 0.0, 0.2149], ["Ga", 0.1667, 0.3333, 0.2149], ["Ga", 0.3333, 0.6667, 0.2149], ["Ga", 0.3333, 0.1667, 0.2149], ["Ga", 0.5, 0.5, 0.2149], ["Ga", 0.6667, 0.8333, 0.2149], ["Ga", 0.5, 0.0, 0.2149], ["Ga", 0.6667, 0.3333, 0.2149], ["Ga", 0.8333, 0.6667, 0.2149], ["Ga", 0.8333, 0.1667, 0.2149], ["N", 0.1667, 0.6667, 0.2281], ["N", 0.3333, 1.0, 0.2281], ["N", 0.1667, 0.1667, 0.2281], ["N", 0.3333, 0.5, 0.2281], ["N", 0.5, 0.8333, 0.2281], ["N", 0.5, 0.3333, 0.2281], ["N", 0.6667, 0.6667, 0.2281], ["N", 0.8333, 1.0, 0.2281], ["N", 0.6667, 0.1667, 0.2281], ["N", 0.8333, 0.5, 0.2281], ["N", 0.0, 0.8333, 0.2281], ["N", 1.0, 0.3333, 0.2281], ["H", 0.3333, 1.0, 0.2492], ["H", 0.1667, 0.1667, 0.2492], ["H", 0.3333, 0.5, 0.2492], ["H", 0.5, 0.8333, 0.2492], ["H", 0.6667, 0.6667, 0.2492], ["H", 0.6667, 0.1667, 0.2492], ["H", 0.8333, 0.5, 0.2492], ["H", 0.0, 0.8333, 0.2492], ["H", 1.0, 0.3333, 0.2492], ["O", 0.1917, 0.288, 0.9601], ["O", 0.7327, 0.9076, 0.8357], ["O", 0.2314, 0.489, 0.7733], ["O", 0.1424, 0.6115, 0.7096], ["O", 0.7042, 0.6586, 0.8638], ["O", 0.8092, 0.6718, 0.6169], ["P", 0.1742, 0.1903, 0.6275], ["O", 0.3363, 0.8532, 0.9206], ["O", 0.2172, 0.9932, 0.8801], ["O", 0.5453, 0.5351, 0.6173], ["Al", 0.8174, 0.6976, 0.8353], ["O", 0.7662, 0.7009, 0.8007], ["O", 0.0279, 0.1436, 0.8534], ["O", 0.6725, 0.3296, 0.6199], ["P", 0.4377, 0.9656, 0.8227], ["P", 0.5806, 0.7163, 0.9493], ["P", 0.5949, 0.2147, 0.7485], ["O", 0.5009, 0.9195, 0.7965], ["P", 0.686, 0.883, 0.9015], ["O", 0.6296, 0.9299, 0.6584], ["O", 0.8358, 0.6391, 0.9623], ["O", 0.9479, 0.4909, 0.9625], ["Al", 0.577, 0.8316, 0.8181], ["O", 0.1566, 0.8782, 0.6193], ["O", 0.6514, 0.7444, 0.9206], ["Al", 0.6528, 0.9896, 0.7687], ["O", 0.6818, 0.2936, 0.7238], ["Al", 0.4124, 0.4766, 0.8221], ["O", 0.917, 0.222, 0.9143], ["O", 0.0474, 0.0258, 0.9614], ["O", 0.437, 0.6367, 0.6837], ["O", 0.8247, 0.9325, 0.8882], ["Al", 0.6438, 0.3291, 0.902], ["O", 0.1932, 0.4145, 0.7082], ["O", 0.2015, 0.7584, 0.658], ["O", 0.693, 0.9881, 0.9236], ["O", 0.516, 0.4395, 0.8442], ["O", 0.1946, 0.1976, 0.6588], ["O", 0.4617, 0.2195, 0.7498], ["O", 0.271, 0.7645, 0.9712], ["O", 0.792, 0.1627, 0.9608], ["P", 0.1842, 0.8828, 0.6506], ["P", 0.7989, 0.8288, 0.7827], ["O", 0.5156, 0.9905, 0.6189], ["O", 0.985, 0.4726, 0.856], ["P", 0.5629, 0.5274, 0.8711], ["O", 0.6512, 0.1592, 0.657], ["O", 0.7685, 0.9961, 0.7414], ["Al", 0.1723, 0.6117, 0.6374], ["Al", 0.1097, 0.5359, 0.7819], ["O", 0.2581, 0.2917, 0.754], ["O", 0.271, 0.2406, 0.8745], ["O", 0.5067, 0.2768, 0.6601], ["O", 0.6897, 0.8318, 0.9672], ["P", 0.8303, 0.4219, 0.8465], ["P", 0.8013, 0.2807, 0.7917], ["O", 0.7979, 0.4785, 0.921], ["O", 0.9493, 0.3645, 0.7019], ["O", 0.3951, 0.3409, 0.7007], ["O", 0.7968, 0.3093, 0.8234], ["O", 0.0602, 0.8733, 0.6681], ["P", 0.8177, 0.4971, 0.9516], ["P", 0.6767, 0.672, 0.6266], ["Al", 0.5969, 0.7692, 0.6745], ["Al", 0.8865, 0.969, 0.8524], ["Al", 0.3317, 0.2296, 0.7296], ["O", 0.7779, 0.1056, 0.6201], ["O", 0.6723, 0.8, 0.6147], ["Al", 0.3346, 0.1849, 0.6745], ["O", 0.1966, 0.1343, 0.9196], ["O", 0.4329, 0.4621, 0.7872], ["O", 0.2397, 0.3431, 0.8315], ["O", 0.5301, 0.5697, 0.9602], ["O", 0.0204, 0.5406, 0.6182], ["Al", 0.1542, 0.9178, 0.8444], ["O", 0.6811, 0.3777, 0.965], ["O", 0.1019, 0.8093, 0.723], ["O", 0.928, 0.9589, 0.7888], ["O", 0.7603, 0.408, 0.6689], ["O", 0.6753, 0.2025, 0.9198], ["Al", 0.0837, 0.9316, 0.7024], ["P", 0.181, 0.2025, 0.8457], ["P", 0.1864, 0.1507, 0.9512], ["O", 0.7891, 0.7826, 0.7509], ["O", 0.3208, 0.6597, 0.6184], ["O", 0.2424, 0.087, 0.7076], ["P", 0.8021, 0.8931, 0.7272], ["O", 0.2389, 0.6152, 0.8638], ["P", 0.7826, 0.1612, 0.9285], ["O", 0.0911, 0.6439, 0.7582], ["O", 0.425, 0.5388, 0.7394], ["O", 0.2801, 0.9107, 0.8205], ["O", 0.5719, 0.0685, 0.7498], ["P", 0.6446, 0.2981, 0.6503], ["O", 0.1286, 0.4883, 0.6646], ["O", 0.5819, 0.4491, 0.8948], ["O", 0.4637, 0.6536, 0.8284], ["O", 0.6576, 0.838, 0.7841], ["O", 0.9411, 0.3891, 0.781], ["O", 0.2045, 0.0953, 0.8313], ["O", 0.4457, 0.7312, 0.9483], ["O", 0.0392, 0.0571, 0.6182], ["P", 0.3362, 0.4458, 0.763], ["O", 0.1388, 0.5993, 0.8159], ["P", 0.6437, 0.0384, 0.6374], ["O", 0.6952, 0.8124, 0.7056], ["Al", 0.8168, 0.4072, 0.7022], ["O", 0.9503, 0.9574, 0.7163], ["O", 0.6806, 0.6892, 0.6577], ["P", 0.0559, 0.6585, 0.7282], ["O", 0.3064, 0.1943, 0.6155], ["O", 0.5555, 0.8332, 0.8854], ["O", 0.774, 0.1349, 0.7892], ["O", 0.0989, 0.7339, 0.854], ["O", 0.7333, 0.3475, 0.8697], ["Al", 0.4248, 0.7012, 0.8625], ["P", 0.2925, 0.1356, 0.8932], ["O", 0.4396, 0.19, 0.9023], ["P", 0.1248, 0.6164, 0.8468], ["O", 0.5241, 0.1153, 0.8286], ["Al", 0.3791, 0.4928, 0.7035], ["O", 0.4538, 0.5683, 0.8792], ["O", 0.9633, 0.8615, 0.8446], ["O", 0.4972, 0.9778, 0.9625], ["O", 0.312, 0.1456, 0.9639], ["O", 0.8288, 0.5433, 0.833], ["O", 0.4574, 0.8642, 0.8431], ["O", 0.9015, 0.5652, 0.721], ["P", 0.3869, 0.845, 0.9477], ["O", 0.6841, 0.2968, 0.7762], ["P", 0.1028, 0.4635, 0.6948], ["O", 0.3111, 0.0213, 0.6594], ["O", 0.1671, 0.3188, 0.6173]]}, "definitions": "The barrier for holes is the channel's valence edge less the insulator's, and that for electrons is the insulator's conduction edge less the channel's. By our own rule, the glass's valence edge passes over one filled level for every 20 anions, which in oxides usually puts it 0.2 to 0.7 eV under the highest, and with nitrogen can put it further. Its conduction edge passes over up to as many empty levels that are spread over fewer than ten atoms.", "run_times": ["r²SCAN and HSE06 on the channel's crystal (4 atoms): 11 s on 16 vCPUs (Intel Xeon).", "melt, quench and vibrations of the glass with PET-MAD, 6 runs (118 atoms): 1,364 to 1,932 s each on 4 vCPUs (AMD EPYC, Intel Xeon).", "r²SCAN relaxation of the glass in the DFT code, 6 runs (118 atoms): 126 to 935 s each on 16 vCPUs (AMD EPYC, Intel Xeon).", "levels of the glass in the DFT code, once with HSE06 and twice with dielectric-dependent PBE0, 6 runs (118 atoms): 244 to 458 s each on 16 vCPUs (AMD EPYC, Intel Xeon).", "melt and quench of the insulator on the channel with PET-MAD, 10 runs (301 atoms): 722 to 1,872 s each on 16 vCPUs (AMD EPYC, Intel Xeon).", "r²SCAN relaxation of the stack in the DFT code, 10 runs (391 atoms): 508 to 863 s each on 16 vCPUs (AMD EPYC, Intel Xeon)."]}